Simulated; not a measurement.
{"series": "Responses to fields and strains: ZrO2 with 4 X on cation sites, in a cell of 32 formula units, with the dopants in quasi-random arrangement 2, stress-free", "what_changes": "the element X", "about": "These values are gathered from the members' own records, and the series may have further members that aren't given here. A pair of members is compared in the methods that have both. The methods disagree on it if two put it in opposite orders, each by more than any stated margin, and it's otherwise too close to tell if one is within that margin. Signs are counted likewise. A percentage is null where the mean size is within the margin. Agreement between methods doesn't show that they're right.", "quantities": [{"quantity": "the polar phase's mean static permittivity", "methods_and_checks": ["DFT, for one domain at 0 K, from structures that the learned potential PET-MAD proposed. Each functional has its own relaxations. Against measurements, the static permittivity of stress-free cells in r²SCAN+rVV10 had errors of −31 to +145% (8 values) in HfO2 and its alloys and −11 to +27% (6 values) in ZrO2 and its alloys."], "members": [{"member": "Si", "note": "In every method the polar cell lies 26 to 32% of the way from the pure phase to the tetragonal phase, so its piezoelectric constants can be far from an undistorted one's.", "r²SCAN+rVV10": 25.2, "r²SCAN": 26.1, "PBEsol": 26.7, "LDA": 25.5, "HSE06": 25.6}, {"member": "Ge", "note": "No value in r²SCAN+rVV10. It relaxed to a structure nearer to the tetragonal phase."}, {"member": "Ce", "r²SCAN+rVV10": 28.0, "r²SCAN": 28.9, "PBEsol": 29.6, "LDA": 27.9, "HSE06": 27.7}], "agreement": {"margin": 0.3, "all methods": {"on_each_member's_sign": {"agree": 2, "disagree": 0}, "on_each_pair's_order": {"agree": 1, "disagree": 0}}, "r²SCAN against r²SCAN+rVV10": {"on_each_member's_sign": {"agree": 2, "disagree": 0}, "on_each_pair's_order": {"agree": 1, "disagree": 0}, "mean_difference": 0.9, "mean_absolute_difference_as_percent_of_the_mean_size": 3.4, "mean_absolute_difference_in_changes_between_members_as_percent_of_their_mean_size": 0.0}, "PBEsol against r²SCAN+rVV10": {"on_each_member's_sign": {"agree": 2, "disagree": 0}, "on_each_pair's_order": {"agree": 1, "disagree": 0}, "mean_difference": 1.55, "mean_absolute_difference_as_percent_of_the_mean_size": 5.8, "mean_absolute_difference_in_changes_between_members_as_percent_of_their_mean_size": 3.6}, "LDA against r²SCAN+rVV10": {"on_each_member's_sign": {"agree": 2, "disagree": 0}, "on_each_pair's_order": {"agree": 1, "disagree": 0}, "mean_difference": 0.1, "mean_absolute_difference_as_percent_of_the_mean_size": 0.8, "mean_absolute_difference_in_changes_between_members_as_percent_of_their_mean_size": 14.3}, "HSE06 against r²SCAN+rVV10": {"on_each_member's_sign": {"agree": 2, "disagree": 0}, "on_each_pair's_order": {"agree": 1, "disagree": 0}, "mean_difference": 0.05, "mean_absolute_difference_as_percent_of_the_mean_size": 1.3, "mean_absolute_difference_in_changes_between_members_as_percent_of_their_mean_size": 25.0}}}, {"quantity": "the polar phase's e33, in C/m²", "methods_and_checks": ["DFT, for one domain at 0 K, from structures that the learned potential PET-MAD proposed. Each functional has its own relaxations. Signs are for an axis along the polarisation, as counted from the fluorite structure. This quantity wasn't checked against measurements in HfO2 or ZrO2."], "members": [{"member": "Si", "note": "In every method the polar cell lies 26 to 32% of the way from the pure phase to the tetragonal phase, so its piezoelectric constants can be far from an undistorted one's.", "r²SCAN+rVV10": -1.3, "r²SCAN": -1.32, "PBEsol": -1.4, "LDA": -1.57, "HSE06": -1.52}, {"member": "Ge", "note": "No value in r²SCAN+rVV10. It relaxed to a structure nearer to the tetragonal phase."}, {"member": "Ce", "r²SCAN+rVV10": -1.95, "r²SCAN": -1.67, "PBEsol": -1.78, "LDA": -2.08, "HSE06": -1.53}], "agreement": {"margin": 0.015, "all methods": {"on_each_member's_sign": {"agree": 2, "disagree": 0}, "on_each_pair's_order": {"agree": 0, "disagree": 0, "too_close_to_tell": 1}}, "r²SCAN against r²SCAN+rVV10": {"on_each_member's_sign": {"agree": 2, "disagree": 0}, "on_each_pair's_order": {"agree": 1, "disagree": 0}, "mean_difference": 0.13, "mean_absolute_difference_as_percent_of_the_mean_size": 9.2, "mean_absolute_difference_in_changes_between_members_as_percent_of_their_mean_size": 46.2}, "PBEsol against r²SCAN+rVV10": {"on_each_member's_sign": {"agree": 2, "disagree": 0}, "on_each_pair's_order": {"agree": 1, "disagree": 0}, "mean_difference": 0.035, "mean_absolute_difference_as_percent_of_the_mean_size": 8.3, "mean_absolute_difference_in_changes_between_members_as_percent_of_their_mean_size": 41.5}, "LDA against r²SCAN+rVV10": {"on_each_member's_sign": {"agree": 2, "disagree": 0}, "on_each_pair's_order": {"agree": 1, "disagree": 0}, "mean_difference": -0.2, "mean_absolute_difference_as_percent_of_the_mean_size": 12.3, "mean_absolute_difference_in_changes_between_members_as_percent_of_their_mean_size": 21.5}, "HSE06 against r²SCAN+rVV10": {"on_each_member's_sign": {"agree": 2, "disagree": 0}, "on_each_pair's_order": {"agree": 0, "disagree": 0, "too_close_to_tell": 1}, "mean_difference": 0.1, "mean_absolute_difference_as_percent_of_the_mean_size": 19.7, "mean_absolute_difference_in_changes_between_members_as_percent_of_their_mean_size": 98.5}}}, {"quantity": "the polar phase's d33 with its plane clamped, in pm/V", "methods_and_checks": ["DFT, for one domain at 0 K, from structures that the learned potential PET-MAD proposed. Each functional has its own relaxations. Signs are for an axis along the polarisation, as counted from the fluorite structure. This quantity wasn't checked against measurements in HfO2 or ZrO2."], "members": [{"member": "Si", "note": "In every method the polar cell lies 26 to 32% of the way from the pure phase to the tetragonal phase, so its piezoelectric constants can be far from an undistorted one's.", "r²SCAN+rVV10": -3.88, "r²SCAN": -4.03, "PBEsol": -4.54, "LDA": -4.94, "HSE06": -4.76}, {"member": "Ge", "note": "No value in r²SCAN+rVV10. It relaxed to a structure nearer to the tetragonal phase."}, {"member": "Ce", "r²SCAN+rVV10": -5.45, "r²SCAN": -4.58, "PBEsol": -5.05, "LDA": -5.73, "HSE06": -3.96}], "agreement": {"margin": 0.05, "all methods": {"on_each_member's_sign": {"agree": 2, "disagree": 0}, "on_each_pair's_order": {"agree": 0, "disagree": 1}}, "r²SCAN against r²SCAN+rVV10": {"on_each_member's_sign": {"agree": 2, "disagree": 0}, "on_each_pair's_order": {"agree": 1, "disagree": 0}, "mean_difference": 0.36, "mean_absolute_difference_as_percent_of_the_mean_size": 10.9, "mean_absolute_difference_in_changes_between_members_as_percent_of_their_mean_size": 65.0}, "PBEsol against r²SCAN+rVV10": {"on_each_member's_sign": {"agree": 2, "disagree": 0}, "on_each_pair's_order": {"agree": 1, "disagree": 0}, "mean_difference": -0.13, "mean_absolute_difference_as_percent_of_the_mean_size": 11.4, "mean_absolute_difference_in_changes_between_members_as_percent_of_their_mean_size": 67.5}, "LDA against r²SCAN+rVV10": {"on_each_member's_sign": {"agree": 2, "disagree": 0}, "on_each_pair's_order": {"agree": 1, "disagree": 0}, "mean_difference": -0.67, "mean_absolute_difference_as_percent_of_the_mean_size": 14.4, "mean_absolute_difference_in_changes_between_members_as_percent_of_their_mean_size": 49.7}, "HSE06 against r²SCAN+rVV10": {"on_each_member's_sign": {"agree": 2, "disagree": 0}, "on_each_pair's_order": {"agree": 0, "disagree": 1}, "mean_difference": 0.305, "mean_absolute_difference_as_percent_of_the_mean_size": 25.4, "mean_absolute_difference_in_changes_between_members_as_percent_of_their_mean_size": 151.0}}}, {"quantity": "the tetragonal phase's mean static permittivity", "methods_and_checks": ["DFT, for one domain at 0 K, from structures that the learned potential PET-MAD proposed. Each functional has its own relaxations. Against measurements, the static permittivity of stress-free cells in r²SCAN+rVV10 had errors of −31 to +145% (8 values) in HfO2 and its alloys and −11 to +27% (6 values) in ZrO2 and its alloys."], "members": [{"member": "Si", "note": "In r²SCAN+rVV10, r²SCAN, PBEsol and HSE06 the tetragonal cell has distorted with the cell's own period, and only 64 to 75% of the Hf and Zr that could have eight bonds keep them. That can halve its permittivity.", "r²SCAN+rVV10": 32.9, "r²SCAN": 37.1, "PBEsol": 34.7, "LDA": 30.0, "HSE06": 34.5}, {"member": "Ge", "r²SCAN+rVV10": 37.1, "r²SCAN": 41.6, "PBEsol": 39.1, "LDA": 33.5, "HSE06": 41.6}, {"member": "Ce", "r²SCAN+rVV10": 47.2, "r²SCAN": 56.8, "PBEsol": 48.7, "LDA": 37.9, "HSE06": 52.9}], "agreement": {"margin": 0.4, "all methods": {"on_each_member's_sign": {"agree": 3, "disagree": 0}, "on_each_pair's_order": {"agree": 3, "disagree": 0}}, "r²SCAN against r²SCAN+rVV10": {"on_each_member's_sign": {"agree": 3, "disagree": 0}, "on_each_pair's_order": {"agree": 3, "disagree": 0}, "mean_difference": 6.1, "mean_absolute_difference_as_percent_of_the_mean_size": 15.6, "mean_absolute_difference_in_changes_between_members_as_percent_of_their_mean_size": 37.8}, "PBEsol against r²SCAN+rVV10": {"on_each_member's_sign": {"agree": 3, "disagree": 0}, "on_each_pair's_order": {"agree": 3, "disagree": 0}, "mean_difference": 1.77, "mean_absolute_difference_as_percent_of_the_mean_size": 4.5, "mean_absolute_difference_in_changes_between_members_as_percent_of_their_mean_size": 3.5}, "LDA against r²SCAN+rVV10": {"on_each_member's_sign": {"agree": 3, "disagree": 0}, "on_each_pair's_order": {"agree": 3, "disagree": 0}, "mean_difference": -5.27, "mean_absolute_difference_as_percent_of_the_mean_size": 13.5, "mean_absolute_difference_in_changes_between_members_as_percent_of_their_mean_size": 44.8}, "HSE06 against r²SCAN+rVV10": {"on_each_member's_sign": {"agree": 3, "disagree": 0}, "on_each_pair's_order": {"agree": 3, "disagree": 0}, "mean_difference": 3.93, "mean_absolute_difference_as_percent_of_the_mean_size": 10.1, "mean_absolute_difference_in_changes_between_members_as_percent_of_their_mean_size": 28.7}}}, {"quantity": "the monoclinic phase's mean static permittivity", "methods_and_checks": ["DFT, for one domain at 0 K, from structures that the learned potential PET-MAD proposed. Each functional has its own relaxations. Against measurements, the static permittivity of stress-free cells in r²SCAN+rVV10 had errors of −31 to +145% (8 values) in HfO2 and its alloys and −11 to +27% (6 values) in ZrO2 and its alloys."], "members": [{"member": "Si", "note": "In r²SCAN+rVV10 and r²SCAN the monoclinic cell lies 25 to 26% of the way from the pure phase to the polar phase, so its permittivity can be far from an undistorted one's.", "r²SCAN+rVV10": 18.8, "r²SCAN": 19.0, "PBEsol": 19.5, "LDA": 19.6, "HSE06": 18.3}, {"member": "Ge", "note": "In r²SCAN+rVV10 the monoclinic cell lies 25% of the way from the pure phase to the polar phase, so its permittivity can be far from an undistorted one's.", "r²SCAN+rVV10": 20.1, "r²SCAN": 20.4, "PBEsol": 20.5, "LDA": 19.4, "HSE06": 19.5}, {"member": "Ce", "r²SCAN+rVV10": 21.5, "r²SCAN": 21.8, "PBEsol": 22.3, "LDA": 21.0, "HSE06": 20.9}], "agreement": {"margin": 0.2, "all methods": {"on_each_member's_sign": {"agree": 3, "disagree": 0}, "on_each_pair's_order": {"agree": 2, "disagree": 0, "too_close_to_tell": 1}}, "r²SCAN against r²SCAN+rVV10": {"on_each_member's_sign": {"agree": 3, "disagree": 0}, "on_each_pair's_order": {"agree": 3, "disagree": 0}, "mean_difference": 0.267, "mean_absolute_difference_as_percent_of_the_mean_size": 1.3, "mean_absolute_difference_in_changes_between_members_as_percent_of_their_mean_size": 3.7}, "PBEsol against r²SCAN+rVV10": {"on_each_member's_sign": {"agree": 3, "disagree": 0}, "on_each_pair's_order": {"agree": 3, "disagree": 0}, "mean_difference": 0.633, "mean_absolute_difference_as_percent_of_the_mean_size": 3.1, "mean_absolute_difference_in_changes_between_members_as_percent_of_their_mean_size": 14.8}, "LDA against r²SCAN+rVV10": {"on_each_member's_sign": {"agree": 3, "disagree": 0}, "on_each_pair's_order": {"agree": 2, "disagree": 0, "too_close_to_tell": 1}, "mean_difference": -0.133, "mean_absolute_difference_as_percent_of_the_mean_size": 3.3, "mean_absolute_difference_in_changes_between_members_as_percent_of_their_mean_size": 55.6}, "HSE06 against r²SCAN+rVV10": {"on_each_member's_sign": {"agree": 3, "disagree": 0}, "on_each_pair's_order": {"agree": 3, "disagree": 0}, "mean_difference": -0.567, "mean_absolute_difference_as_percent_of_the_mean_size": 2.8, "mean_absolute_difference_in_changes_between_members_as_percent_of_their_mean_size": 3.7}}}]}